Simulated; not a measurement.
{"formula": "YPd9Ag2", "space_group": "P4/mmm", "property": "Bader charges", "method": {"name": "r²SCAN, with Bader's analysis of the density", "program": "our DFT code", "known_error": "In our tests on over 100 crystals, our DFT code's and VASP's mean charges of an element differed by 0.01 e in the median, and by about 0.3 e at most, in perchlorates, where our DFT code's match a calculation with all the electrons."}, "notes": ["Sites are numbered by element in the order of the structure's list, and are given only where an element's atoms differ by 0.05 e or more.", "A Bader charge is not an oxidation state: in a salt it's usually smaller, and in an alloy it also counts how the atoms share the space.", "Our own script averages the atoms' charges, and gives any maximum of the density on a bond between two like atoms of a non-metal or metalloid to those atoms.", "Electrons between the atoms, as in an electride, count as an atom's unless the density has a maximum there."], "values": {"mean_charges_e": {"Y": 1.74, "Pd": -0.23, "Ag": 0.17}, "charges_of_unlike_sites_e": {"Pd1": -0.55, "Pd2": -0.06, "Pd3": -0.07, "Pd4": -0.31}, "mean_basin_volumes_Å3": {"Y": 12.9, "Pd": 16.6, "Ag": 15.1}}, "structure": {"cell": {"a": 4.016, "c": 11.932}, "sites": [["Y", "1a", 0, 0, 0], ["Pd", "1c", 0.5, 0.5, 0], ["Pd", "2e", 0, 0.5, 0.5], ["Pd", "2h", 0.5, 0.5, 0.3368], ["Pd", "4i", 0, 0.5, 0.1741], ["Ag", "2g", 0, 0, 0.3387]], "relaxed_in": "r²SCAN", "starting_structure": "a calculated one from the Alexandria database"}, "ground_state": {"method": "r²SCAN", "program": "our DFT code", "energy_above_hull_meV_per_atom": 18, "magnetic_order": "none"}, "run_times": {"this_property": ["Our DFT code, r²SCAN single point with Bader charges (12 atoms, 432 k-points): 41 s on 4 vCPUs (Intel Xeon)."]}}